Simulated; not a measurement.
{"formula": "NaSr3Be3(BO3)3F4", "space_group": "R3m", "property": "electronic permittivity and Born charges", "method": {"name": "HSE06 perturbation theory, with the ions held, on the structure from r²SCAN", "program": "dft", "known_error": "In our tests of HSE06 on 19 crystals without moments, the electronic permittivity was typically 2% from the measured one, and at worst 35% too low."}, "notes": ["The indices and the reflectance, at normal incidence, hold well below the gap and above the vibrations, and the polarisability is by Clausius and Mossotti's relation. A single permittivity is a mean over directions, and the single index and the reflectance follow from the mean electronic permittivity. The principal indices are listed lowest first, and the birefringence is their spread.", "Tensors have x along a and y in the plane of a and b, and a Born tensor is that of the atom at its site's listed position, with a row for each direction of the field. An element's sites are numbered in the structure's order.", "The structure's stability wasn't tested in HSE06.", "The remaining notes are on the crystal's structure and ground state.", "The gap in r²SCAN is typically 20 to 30% too narrow, by our tests."], "structure": {"cell": {"a": 10.506, "c": 8.373}, "sites": [["Na", "3a", 0, 0, 0.0003], ["Sr", "9b", 0.1308, 0.8692, 0.6671], ["Be", "9b", 0.242, 0.758, 0.9687], ["B", "9b", 0.1556, 0.8444, 0.1921], ["O", "9b", 0.2297, 0.7703, 0.1554], ["O", "18c", 0.0059, 0.2413, 0.2095], ["F", "3a", 0, 0, 0.2788], ["F", "9b", 0.2397, 0.7603, 0.4977]], "relaxed_in": "r²SCAN", "starting_structure": "a measured one from the Crystallography Open Database"}, "values": {"electronic_permittivity": 2.43, "refractive_index": 1.56, "principal_refractive_indices": [1.522, 1.576, 1.576], "birefringence": 0.054, "reflectance_below_the_gap": 0.048, "electronic_polarisability_Å3_per_formula_unit": 20.5, "electronic_permittivity_tensor": [[2.49, 0, 0], [0, 2.49, 0], [0, 0, 2.32]], "born_charges_e": [{"site": "Na", "mean": 1.12, "tensor": [[1.09, 0, 0], [0, 1.09, 0], [0, 0, 1.18]]}, {"site": "Sr", "mean": 2.46, "tensor": [[2.42, 0.12, 0.11], [0.12, 2.56, -0.06], [0.04, -0.02, 2.41]]}, {"site": "Be", "mean": 1.83, "tensor": [[1.69, 0.18, -0.22], [0.18, 1.9, 0.12], [-0.03, 0.01, 1.9]]}, {"site": "B", "mean": 1.98, "tensor": [[2.56, 0.08, -0.46], [0.08, 2.64, 0.26], [-0.44, 0.26, 0.75]]}, {"site": "O1", "mean": -1.68, "tensor": [[-1.86, 0.25, 0.36], [0.25, -1.57, -0.21], [0.23, -0.13, -1.63]]}, {"site": "O2", "mean": -1.68, "tensor": [[-2.03, -0.56, 0.05], [-0.49, -1.83, 0.22], [0.04, 0.26, -1.18]]}, {"site": "F1", "mean": -1.17, "tensor": [[-1.42, 0, 0], [0, -1.42, 0], [0, 0, -0.67]]}, {"site": "F2", "mean": -1.22, "tensor": [[-1.17, -0.06, 0.14], [-0.06, -1.24, -0.08], [0.15, -0.08, -1.24]]}]}, "ground_state": {"method": "r²SCAN", "program": "dft", "energy_above_hull_meV_per_atom": 44, "magnetic_order": "none"}, "run_times": {"this_property": ["HSE06 single point (23 atoms, 3×3×3 k-mesh): 19 s on 16 vCPUs (AMD EPYC).", "HSE06 DFPT permittivity and Born charges with their ground state (23 atoms, 3×3×3 k-mesh, further k-points of its own for the field's response): 84 s on 16 vCPUs (AMD EPYC).", "Together these used 27 vCPU-minutes."]}}